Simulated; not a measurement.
{"subject": "Diffusion of one Co adatom on Mo(110) under 3% of biaxial tension", "series": ["Adatoms on Mo(110) under 3% of biaxial tension, in which the adatom changes", "Co adatoms on Mo(110), under strain, in which the biaxial strain changes"], "substrate": "The cell has Mo₆₄ and one adatom, in 11.22 × 11.22 Å at 109°, and is 22.2 Å high. It was cut from the bcc crystal (a = 3.143 Å in r²SCAN+rVV10), with close-packed rows along x, and its lowest 32 atoms are held. The clean slab was relaxed in each semilocal method, also from one random shake, which found nothing lower by over 0.02 eV. No other reconstruction was tried, whatever the real face does.", "method": {"r²SCAN+rVV10": "Plane-wave PAW in the DFT code, with a cutoff of 510 eV (the middle of a smooth one), 3 × 3 k-points centred on Γ, Gaussian smearing of 0.15 eV extrapolated to zero, and a dipole correction. Spin is collinear, with a free moment. Each site and saddle is converged to 0.03 eV/Å on DFT's own forces, and each saddle's DFT curvature along its path is negative or nearly zero, unless a doubt says otherwise. Forces had an SCF tolerance of 1e-6 eV an atom, which is looser than the default. Each energy had the default, and the program's search for lower electronic states.", "PBEsol": "Converged in the same way at its own lattice constant (-0.4%), with a cutoff of 420 eV. Its points began at r²SCAN+rVV10's, and it had no search of its own for other sites or paths.", "RPBE": "Converged in the same way at its own lattice constant (+1.0%), with a cutoff of 420 eV. Its points began at r²SCAN+rVV10's, and it had no search of its own for other sites or paths.", "search": "The learned potential PET-OMat-S v1.0.0, corrected to this case's 12 r²SCAN+rVV10 points, proposed the structures. From 6 unlike places it found 1 site and traced 2 paths between sites, and 1 exchange with one surface atom, of which DFT followed the lowest if it came within about 0.6 eV of the hops. Every energy here is DFT's, but which sites a saddle joins, and the stability of each point in other directions, rest on that corrected potential. An exchange that DFT didn't follow can still end far below the adatom's lowest site.", "left_out": "The energies have no zero-point or thermal part, and no spin–orbit coupling. The cell is neutral, and the surface has no defects but those named."}, "known_errors": ["No measurement on a strained, capped, alloyed or partly covered metal was compared. Against 87 measured barriers on flat faces, mostly of metals, r²SCAN+rVV10's median error is 26% (0.08 eV), more often too high than too low, which misses our mark of 20%. Between cases that share an adatom or a substrate and differ by over 0.1 eV, it has the right order in 169 of 186 pairs, with a mean error of 47% of the mean difference. The measurements have errors too, and those of different laboratories sometimes differ severalfold. On the 67 that all three have, the median errors are 25% in r²SCAN+rVV10, 26% in PBEsol and 19% in RPBE.", "Against 26 measured adsorption energies of metal atoms, nearly all on metals, r²SCAN+rVV10's median error is 26% (0.53 eV; always guessing the measured median gives 15%), and it binds too strongly in 21. That misses our mark of 10%.", "A harder search from other starts, begun on another potential, was made for 24 random cases of this sort. It changed none of 31 barriers by over 0.03 eV, and 2 more had a value in only one of the searches. Rearranged structures are only met by chance, and it met one over 0.1 eV below the usual search's lowest in 1 of those cases. In one its lowest site was 1.6 eV (20%) higher.", "In 15 random cases on flat metals, two more layers with a finer k-mesh and more vacuum changed barriers by a mean of 0.01 eV (2% of their mean size) and at most 0.03 eV, and adsorption energies by a mean of 0.04 eV (1% or less of their mean size) and at most 0.14 eV. In 1 case the larger cell gave no barrier. In one more the two cells' lowest sites were unlike structures, 2.8 eV apart.", "In 11 random cases on flat metals, a wider cell changed barriers by a mean of 0.01 eV (3% of their mean size) and at most 0.07 eV, and adsorption energies by a mean of 0.04 eV (1% of their mean size) and at most 0.11 eV. In one more the two cells' lowest sites were unlike structures, 1.1 eV apart."], "meanings": "An adsorption energy is from the clean slab and the free atom, and is negative where the atom binds. A barrier for hopping is the highest saddle on the lowest route that was found from the adatom's lowest site to a copy of it, less that site's energy. A structure counts as rearranged, and not as a site, if an atom of the slab has left its place, or if the adatom lies over 2 Å below where it would touch the slab from above (by covalent radii).", "energies_eV": {"barrier for hopping, in the easiest direction": {"r²SCAN+rVV10": 0.416, "PBEsol": 0.514, "RPBE": 0.431}, "adsorption energy": {"r²SCAN+rVV10": -4.267, "PBEsol": -5.259, "RPBE": -3.97}}, "agreement_between_methods": ["The barrier for hopping spans 0.098 eV among these 3 methods, or 22% of their mean size.", "The adsorption energy spans 1.289 eV among these 3 methods, or 29% of their mean size.", "They agree on the sign of each energy that more than one of them gives."], "rates_per_second": {"about": "At 25, 100, 250 and 400 °C, for crossing one copy of that saddle from the site that its barrier counts from, by transition-state theory with no tunnelling or recrossing. Every method takes r²SCAN+rVV10's prefactors, which treat the adatom alone, on a held slab, as a quantum harmonic oscillator. The prefactors haven't been checked against measurements, and an error of 0.1 eV in a barrier changes a rate 49-fold at 25 °C and 5.6-fold at 400 °C.", "hopping, in the easiest direction": {"prefactor": "2.8e12, 2.8e12, 2.7e12, 2.7e12 (from vibrations of 1.9, 4.3 and 5.6 THz at the site, and 3.8 and 4.5 THz across the saddle)", "r²SCAN+rVV10": "2.6e5, 6.7e6, 2.7e8, 2.1e9", "PBEsol": "5.7e3, 3.2e5, 3.1e7, 3.9e8", "RPBE": "1.4e5, 4.2e6, 1.9e8, 1.6e9", "fastest_over_slowest": "45, 21, 8.8, 5.4"}}, "routes_in_r²SCAN+rVV10": {"barrier for hopping, in the easiest direction": "Routes of this height span the whole plane. On the corrected potential one of them has 1 move, of 2.8 Å, and advances by (0.9, -2.6) Å."}, "sites_and_saddles_in_r²SCAN+rVV10": {"lowest site": {"place": "a long bridge (the lattice's own site)", "nearest_neighbours_A": "2 Mo at 2.38, 2 Mo at 2.79", "height_over_the_clean_slab's_outermost_atom_A": 1.7, "most_displaced_atom_of_the_slab": "Mo, by 0.07 Å", "adatom's_Bader_charge_e": -0.3, "adatom's_Hirshfeld_moment_muB": 1.99, "cell's_moment_muB": 2.0, "change_in_the_work_function_eV": -0.15, "atoms_around_the_adatom_A": "Co 0.00 0.00 0.00; Mo -0.97 -1.37 -1.69; Mo 0.97 1.37 -1.69; Mo 1.84 -1.30 -1.64; Mo -1.84 1.30 -1.64; Mo 0.00 0.00 -3.77"}, "saddle of the hop": {"energy_over_the_lowest_site_eV": 0.416, "place": "a short bridge", "nearest_neighbours_A": "2 Mo at 2.38", "height_over_the_clean_slab's_outermost_atom_A": 1.85, "most_displaced_atom_of_the_slab": "Mo, by 0.09 Å", "adatom's_Bader_charge_e": -0.22, "adatom's_Hirshfeld_moment_muB": 1.99, "cell's_moment_muB": 1.98, "change_in_the_work_function_eV": -0.21, "adatom's_rough_share_of_the_motion_along_the_path": 0.99, "atoms_around_the_adatom_A": "Co 0.00 0.00 0.00; Mo -1.49 0.00 -1.85; Mo 1.49 0.00 -1.85; Mo -0.44 -2.59 -1.81; Mo 0.44 2.59 -1.81; Mo 2.34 -2.64 -1.83; Mo -2.34 2.64 -1.83; Mo 0.46 -1.33 -3.91; Mo -0.45 1.33 -3.91"}}, "clean_surface": {"work_function_eV": {"r²SCAN+rVV10": 4.62, "PBEsol": 4.6, "RPBE": 4.31}, "top_layer's_d_band_centre_from_the_Fermi_level_eV": {"r²SCAN+rVV10": {"Mo": -0.19}}}, "free_atom": {"moment_muB": {"r²SCAN+rVV10": 3.0, "PBEsol": 3.0, "RPBE": 3.0}}, "notes_on_the_results": {"doubts": ["The methods give the adatom unlike spins at its lowest site, with 2.0 μB in r²SCAN+rVV10, 0.8 μB in PBEsol and 1.3 μB in RPBE."]}, "run_times": ["r²SCAN+rVV10 relaxation of a bulk metal in the DFT code (1 atoms): 9 s on 8 vCPUs (AMD EPYC).", "r²SCAN+rVV10 relaxation of a clean slab (64 atoms): 474 s on 16 vCPUs (AMD EPYC).", "search for sites and paths on the learned potential PET-OMat-S v1.0.0 (65 atoms): 90 s on 8 vCPUs (AMD EPYC).", "r²SCAN+rVV10 single points that steer the search in the DFT code, 3 runs (65 atoms): 296 to 407 s each on 16 vCPUs (AMD EPYC, Intel Xeon).", "search for sites and paths on the learned potential PET-OMat-S v1.0.0, corrected to the DFT points so far, 3 runs (65 atoms): 90 to 167 s each on 8 vCPUs (AMD EPYC, Intel Xeon).", "r²SCAN+rVV10 points that settle a minimum, and its search for lower states, in the DFT code (65 atoms): 564 s on 16 vCPUs (AMD EPYC).", "r²SCAN+rVV10 points that settle a saddle, and its search for lower states, in the DFT code (65 atoms): 1,387 s on 16 vCPUs (AMD EPYC).", "r²SCAN+rVV10 single point of a clean slab, with the search for lower states, in the DFT code (64 atoms): 1,084 s on 16 vCPUs (Intel Xeon 6975P-C).", "r²SCAN+rVV10 states of a free atom in the DFT code (1 atoms): 152 s on 8 vCPUs (AMD EPYC).", "r²SCAN+rVV10 single points for the adatom's vibrations in the DFT code, 2 runs (65 atoms): 907 to 1,600 s each on 16 vCPUs (AMD EPYC, Intel Xeon).", "PBEsol relaxation of a bulk metal in the DFT code (1 atoms): 7 s on 8 vCPUs (AMD EPYC).", "PBEsol relaxation of a clean slab, 2 runs (64 atoms): 24 to 215 s each on 16 vCPUs (AMD EPYC).", "PBEsol single point of a clean slab, with the search for lower states, in the DFT code (64 atoms): 201 s on 16 vCPUs (AMD EPYC).", "PBEsol states of a free atom in the DFT code (1 atoms): 26 s on 8 vCPUs (AMD EPYC).", "PBEsol points that settle a minimum, and its search for lower states, in the DFT code (65 atoms): 459 s on 16 vCPUs (Intel Xeon).", "PBEsol points that settle a saddle, and its search for lower states, in the DFT code (65 atoms): 863 s on 16 vCPUs (Intel Xeon 6975P-C).", "RPBE relaxation of a bulk metal in the DFT code (1 atoms): 7 s on 8 vCPUs (AMD EPYC).", "RPBE relaxation of a clean slab, 2 runs (64 atoms): 21 to 358 s each on 16 vCPUs (AMD EPYC).", "RPBE single point of a clean slab, with the search for lower states, in the DFT code (64 atoms): 297 s on 16 vCPUs (AMD EPYC).", "RPBE states of a free atom in the DFT code (1 atoms): 30 s on 8 vCPUs (AMD EPYC).", "RPBE points that settle a minimum, and its search for lower states, in the DFT code (65 atoms): 461 s on 16 vCPUs (Intel Xeon).", "RPBE points that settle a saddle, and its search for lower states, in the DFT code (65 atoms): 775 s on 16 vCPUs (Intel Xeon)."]}